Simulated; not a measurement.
{"formula": "La4CICl4", "space_group": "C2/m", "property": "magnetic ground state among collinear orders", "method": {"name": "r²SCAN+rVV10", "program": "dft", "known_error": "On oxides and halides that come out as metals without a U in our tests, it told rightly whether a magnet has a net moment or is an antiferromagnet in 25 of 44, and gave moments to 32 of 38 that have no magnetic order. Its competing phases and elements may have used any of our builds. Put on one zero, their energies agreed within 0.13 meV per atom in nine of ten, but about one magnetic run in fifty ended in another state."}, "notes": ["The moments are spins alone, and a site's is that within a sphere whose radius is about 0.4 of its atom's shortest bond.", "A label such as La1 counts that element's sites, in the structure's order.", "The values with spin–orbit coupling rest on a further run, with no atom moved and the spins started along c. All the others leave it out.", "Without a U, r²SCAN+rVV10 can turn an insulating oxide or halide with moments into a metal.", "r²SCAN+rVV10 can give a metal moments that are too large, or that the real one lacks, and can choose the wrong order."], "caution": "Some of these results are doubtful; see the notes after them.", "values": {"magnetic_order": "ferromagnetic", "kind_of_order_is_decided_in_this_method": false, "net_moment_μB_per_formula_unit": 0.6, "magnetisation_T": 0.023, "site_moments_μB": {"La1": 0.05}, "spin_polarisation_at_fermi_level_percent": -32, "with_spin_orbit": {"net_spin_moment_μB_per_formula_unit": 0.58}, "without_it_on_the_same_k_points": {"net_spin_moment_μB_per_formula_unit": 0.59}, "list_of_orders": [{"order": "parallel spins", "energy_meV_per_magnetic_atom": 0}, {"order": "no moments", "energy_meV_per_magnetic_atom": 4.2}]}, "structure": {"cell": {"a": 17.86, "b": 4.025, "c": 8.865, "beta": 109.08}, "sites": [["La", "4i", 0.1523, 0, 0.0908], ["La", "4i", 0.5043, 0, 0.2014], ["C", "2a", 0, 0, 0], ["I", "2c", 0, 0, 0.5], ["Cl", "4i", 0.3318, 0, 0.1415], ["Cl", "4i", 0.3231, 0, 0.664]], "relaxed_in": "r²SCAN+rVV10", "starting_structure": "a calculated one from the Open Quantum Materials Database"}, "ground_state": {"method": "r²SCAN+rVV10", "program": "dft", "energy_above_hull_meV_per_atom": 35}, "notes_on_the_results": {"notes": ["By their coarse meshes of k-points, the list's energies can be several meV off.", "The polarisation is averaged over about 0.1 eV, and is negative since it favours the minority spin.", "The magnetic order is undecided, since the lowest states are too close to rank with confidence. One of them has no moments, and the values are for another. The pairs that I or Cl bridges at over 140° are La–Cl–La at 6.04 Å (178°); and La–I–La at 6.69 Å (180°).", "No state is clearly lower than this one, of those found from seven collinear starts. The list's distances and energies, per La, are from rougher runs with fewer k-points, on the structure relaxed from parallel spins. With the two compared states relaxed and with the full k-points, the best other state lies 2.5 meV per La higher. Most of the moment lies outside the spheres of the atoms that count as magnetic, so these energies aren't couplings between those atoms' spins. One rougher run, whose opposed spins are slight within the atomic spheres, ended 0.1 meV per La above parallel spins, and isn't counted among the other states."]}}